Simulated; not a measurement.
{"formula": "Ti6PtGa5", "space_group": "Immm", "property": "electric field gradients and quadrupole couplings", "method": {"name": "r²SCAN", "program": "dft", "known_error": "These runs use the DFT code's usual PAW data, as the ground state did."}, "notes": ["The gradients are for atoms at rest. Vzz is the tensor's principal value of largest size. A coupling is the size of eQVzz/h, for the isotope's tabulated quadrupole moment Q (Stone, IAEA, INDC(NDS)-0833, 2021). A site's number counts its element's sites in the structure's order.", "Spin–orbit coupling is left out, which can move the gradients at and beside Pt. In our tests it moved some heavy elements' by next to nothing, and Bi's in Bi₂Se₃ by over half.", "We haven't compared a gradient at Pt with measurement, so the known error doesn't cover it.", "The gradients are those of the magnetic state, whose order, uneven filling of the orbitals or slight distortion can give a site a gradient or an asymmetry that the structure's symmetry forbids. Where it makes a site's atoms differ, the largest is given. An NQR line leaves out the hyperfine field of that order, which would split it.", "The remaining notes are on the crystal's structure and ground state.", "r²SCAN can give a metal moments that are too large, or that the real one lacks, and can choose the wrong order."], "caution": "The crystal's structure or ground state is in some doubt; see the notes after the results.", "values": {"sites": {"Ti1": {"Vzz_1e21_V_per_m2": -2.51, "asymmetry": 0.44, "isotope": "49Ti", "quadrupole_coupling_size_MHz": 15.0, "highest_NQR_line_MHz": 3.15}, "Ti2": {"Vzz_1e21_V_per_m2": 2.63, "asymmetry": 0.54, "isotope": "49Ti", "quadrupole_coupling_size_MHz": 15.7, "highest_NQR_line_MHz": 3.27}, "Pt": {"Vzz_1e21_V_per_m2": -24.5, "asymmetry": 0.17, "Vzz_axis": "along b"}, "Ga1": {"Vzz_1e21_V_per_m2": -9.93, "asymmetry": 0.08, "isotope": "69Ga", "quadrupole_coupling_size_MHz": 41.1, "highest_NQR_line_MHz": 20.6}, "Ga2": {"Vzz_1e21_V_per_m2": -7.15, "asymmetry": 0.11, "isotope": "69Ga", "quadrupole_coupling_size_MHz": 29.6, "highest_NQR_line_MHz": 14.8}, "Ga3": {"Vzz_1e21_V_per_m2": -8.63, "asymmetry": 0.08, "isotope": "69Ga", "quadrupole_coupling_size_MHz": 35.7, "highest_NQR_line_MHz": 17.9}}}, "structure": {"cell": {"a": 3.933, "b": 7.92, "c": 11.942}, "sites": [["Ti", "4g", 0, 0.2544, 0], ["Ti", "8l", 0, 0.2461, 0.3326], ["Pt", "2b", 0, 0.5, 0.5], ["Ga", "2c", 0.5, 0.5, 0], ["Ga", "4i", 0, 0, 0.1597], ["Ga", "4j", 0.5, 0, 0.3317]], "relaxed_in": "r²SCAN", "starting_structure": "a calculated one from the Alexandria database"}, "ground_state": {"method": "r²SCAN", "program": "dft", "energy_above_hull_meV_per_atom": 6, "magnetic_order": "antiferromagnetic", "kind_of_order_is_decided_in_this_method": false}, "notes_on_the_results": {"notes": ["By Löwdin's projections in the DFT code, Pt's d orbitals hold 8.88 electrons, and dxy + dx²−y² − (dxz + dyz)/2 − dz² is −0.02, with z along the axis of Vzz. These counts move charge from anions to cations, so they compare only between sites with like neighbours, and to about 0.03 electron. A positive imbalance makes Vzz more positive, but uneven p orbitals, which aren't counted, often outweigh it.", "The gradient at Pt is what is left of large parts that cancel.", "At Ti1, Ti2, Ga1, Ga2 and Ga3, a coarser mesh of k-points may change the gradient by up to a quarter, or by 0.04 × 10²¹ V/m² where it is small.", "The remaining notes are on the crystal's structure and ground state.", "In its magnetic order, a distortion strains the crystal by up to 0.5%, which is averaged out in the structure that is given."]}, "run_times": {"this_property": ["r²SCAN single point with electric field gradients (24 atoms, 540 k-points, spin-polarised): 6.5 min on 16 vCPUs (Intel Xeon).", "r²SCAN single point with electric field gradients on a coarser k-mesh as a check (24 atoms, 240 k-points, spin-polarised): 2.3 min on 16 vCPUs (Intel Xeon).", "r²SCAN single point (24 atoms, 240 k-points, spin-polarised): 76 s on 16 vCPUs (AMD EPYC).", "Together these used 2.7 vCPU-hours."]}}